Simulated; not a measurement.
{"formula": "Cu2RuO5", "space_group": "C2/m", "property": "surface energy and work function", "of": {"face": "(1 0 -1)", "termination": "O, with O at 1.08 Å beneath it as cut"}, "method": {"name": "r²SCAN on a slab", "program": "dft", "known_error": "In our r²SCAN tests on four faces of Fe and Ni, work functions were 0.25 to 1.0 eV too low, and Fe's mean surface energy matched measurement; other magnets' are untested."}, "notes": ["The slab was started in the crystal's magnetic order, and no other was tried at the face.", "The surface stress is rough: in our test on one face of a metal, it went from 0.8 to 1.9 N/m with the mesh and the thickness.", "The moments are sizes, for each element's outermost atoms, however deep those lie. Each is within a sphere whose radius is about 0.4 of its atom's shortest bond, so a change in that bond at the face changes the value by that alone.", "The cut isn't flat, but goes round some atoms.", "The cut breaks 10.8 Cu–O (2.05 to 2.35 Å) bonds per nm², for the two new faces together.", "The slab is bare and stoichiometric. A learned potential (PET-OMat) chose its cut and starting positions, from which r²SCAN relaxed it. A reconstruction may have been missed, and no other thickness was tried.", "The remaining notes are on the crystal's structure and ground state.", "r²SCAN binds monovalent Cu in oxides too weakly against divalent Cu and the metal, by about 0.1 eV for each Cu atom in our test against measurement. So it makes Cu₂O unstable against CuO and Cu, though the real one is stable.", "r²SCAN can choose the wrong magnetic order, or give one to a crystal that really has none."], "caution": "Some of these results are doubtful; see the notes after them.", "values": {"surface_energy_J_per_m2": 0.23, "work_function_eV": 5.99, "tensile_surface_stress_averaged_over_directions_N_per_m": 0.2, "outer_atoms_move_out_from_slab_middle_A": {"O": 0.09}, "moment_within_spheres_of_topmost_atoms_μB": {"Cu": 0.5, "Ru": 0.57}, "their_moment_within_spheres_in_the_crystal_μB": {"Cu": 0.52, "Ru": 0.65}}, "structure": {"cell": {"a": 9.551, "b": 6.343, "c": 8.154, "beta": 121.36}, "sites": [["Cu", "4e", 0.25, 0.25, 0], ["Cu", "4i", 0.0502, 0, 0.1997], ["Ru", "4i", 0.391, 0, 0.6848], ["O", "4i", 0.156, 0, 0.0367], ["O", "4i", 0.2547, 0, 0.4352], ["O", "4i", 0.3033, 0, 0.8266], ["O", "8j", 0.0302, 0.2792, 0.7615]], "relaxed_in": "r²SCAN", "starting_structure": "a calculated one from the Open Quantum Materials Database", "slab": {"atoms": 96, "thickness_A": 11.4, "surface_cell": {"a": 6.34, "b": 17.51, "gamma": 90.0}}}, "ground_state": {"method": "r²SCAN", "program": "dft", "energy_above_hull_meV_per_atom": 110, "magnetic_order": "antiferromagnetic"}, "notes_on_the_results": {"notes": ["The slab has a gap of 0.20 eV, at whose middle the Fermi level is taken.", "The atoms of so soft a crystal can stay where the learned potential left them, with forces under the limit, so the outer atoms' moves are unsure.", "The remaining notes are on the crystal's structure and ground state.", "Against the structure on which the magnetic orders were first compared, the lowest one's relaxation shifts atoms by up to 0.15 Å.", "Without a U, the gap in r²SCAN of a compound with moments on an open d shell can be several times too narrow.", "The ground state leaves out spin–orbit coupling, which is strong on Ru, and can change or remove the moments, and with them the order and any gap."]}, "run_times": {"this_property": ["The learned potential PET-OMat, first guess at the structure, which DFT may not use (32 atoms): 13 s on 4 vCPUs (AMD EPYC).", "The learned potential PET-OMat, screening and relaxations of candidate slabs, 4 runs: from 2.6 min (at most 96 atoms, 1 face) to 8.1 min (at most 133 atoms, 4 faces) on 16 vCPUs, summing to 23 min.", "r²SCAN relaxation in a fixed cell, 4 runs (spin-polarised, cell with vacuum): from 3.5 min (64 atoms, 24 k-points, 11 steps) to 26 min (96 atoms, 20 k-points, 19 steps) on 16 vCPUs, summing to 51 min.", "r²SCAN single point, 6 runs (spin-polarised): from 2.3 min (32 atoms, 560 k-points) to 9.0 min (96 atoms, 40 k-points, cell with vacuum) on 16 vCPUs, summing to 27 min.", "r²SCAN single point with band energies, 2 runs (96 atoms, spin-polarised, cell with vacuum): 13 min (40 k-points, bands at 17 k-points) and 15 min (36 k-points, bands at 14 k-points) on 16 vCPUs.", "Together these used 34 vCPU-hours.", "These runs were for 3 cuts of its faces together."]}}